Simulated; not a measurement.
{"formula": "Ba2BiMnS5", "space_group": "Cmc2_1", "property": "effective masses", "method": {"name": "r²SCAN+rVV10 without spin–orbit coupling or phonons, as the bare bands' conductivity masses, averaged over each edge's carriers at 300 K", "program": "The DFT code and BoltzTraP2 26.3.1", "known_error": "We have no test on magnets or on bands as narrow as its holes', whose masses depend strongly on the functional, and whose real carriers often hop as small polarons."}, "notes": ["A carrier's mass is the harmonic mean over directions.", "The distance to the next band is the least at one k-point, among the states within 0.1 eV of the edge.", "The masses are averaged over magnetic domains.", "The moments are held in their order, which a real crystal may have lost at 300 K. Another order, even of nearly the same energy, can halve or double a heavy mass.", "The remaining notes are on the crystal's structure and ground state.", "Without spin–orbit coupling, the gap in r²SCAN+rVV10 of a compound of Pb, Bi or Po can be far wider than the real one, as it is in PbTe and Bi₂Te₃.", "r²SCAN+rVV10 can choose the wrong magnetic order, or give one to a crystal that really has none."], "caution": "Some of these results are doubtful; see the notes after them.", "values": {"electron_mass_mₑ": 1.6, "electron_masses_by_direction_mₑ": {"along c": 1.2, "along a": 1.2, "along b": 6.4}, "electron_density_of_states_mass_mₑ": 2.4, "effective_density_of_conduction_states_at_300_K_per_cm3": 9.1e+19, "distance_to_the_next_conduction_band_of_its_spin_eV": 0.2, "hole_mass_mₑ": 8.5, "hole_masses_by_direction_mₑ": {"along a": 4.7, "along b": 10, "along c": 23}, "hole_density_of_states_mass_mₑ": 7.7, "effective_density_of_valence_states_at_300_K_per_cm3": 5.4e+20, "distance_to_the_next_valence_band_of_its_spin_eV": 0.0}, "structure": {"cell": {"a": 4.206, "b": 17.775, "c": 12.738}, "sites": [["Ba", "4a", 0, 0.1173, 0], ["Ba", "4a", 0, 0.1327, 0.3562], ["Bi", "4a", 0, 0.1993, 0.6603], ["Mn", "4a", 0, 0.4523, 0.2642], ["S", "4a", 0, 0.0198, 0.6947], ["S", "4a", 0, 0.2971, 0.0168], ["S", "4a", 0, 0.3232, 0.3167], ["S", "4a", 0, 0.3437, 0.6764], ["S", "4a", 0, 0.4932, 0.9206]], "relaxed_in": "r²SCAN+rVV10", "starting_structure": "a calculated one from the Alexandria database"}, "ground_state": {"method": "r²SCAN+rVV10", "program": "dft", "energy_above_hull_meV_per_atom": 43, "magnetic_order": "antiferromagnetic"}, "notes_on_the_results": {"notes": ["The gap of these bands, 0.16 eV, is well under HSE06's, 0.63, but HSE06 can overstate the gaps of such compounds, so either may be the nearer.", "The real crystal may be a metal, without these band edges.", "The magnetic cell is twice as large as the crystal's primitive cell. That folds the bands, so the next band can be the same one, brought from another wavevector.", "The remaining notes are on the crystal's structure and ground state.", "Against the structure on which the magnetic orders were first compared, the lowest one's relaxation shifts atoms by up to 0.09 Å.", "The ground state's band edges weren't searched for again with spin–orbit coupling, so its gap with that may be too wide."]}, "run_times": {"this_property": ["r²SCAN+rVV10 single point with band energies, 9 runs (36 atoms, 96 k-points, spin-polarised): from 85 s (bands at 1 k-point) to 8.8 min (bands at 255 k-points) on 16 vCPUs, summing to 51 min.", "BoltzTraP2, band interpolation and Boltzmann transport (36 atoms, 16 bands, 524 irreducible k-points): 10 s on 4 vCPUs (Intel Xeon).", "Together these used 14 vCPU-hours."]}}